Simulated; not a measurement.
{"formula": "TiVCoAl", "space_group": "F-43m", "property": "band gap", "method": {"name": "HSE06, without phonons or spin–orbit coupling", "program": "dft", "known_error": "In our tests on 44 magnetic insulators of 3d metals, HSE06 missed the measured gap, mostly an edge of absorption, by 0.7 eV on average, and was usually too wide."}, "notes": ["The least direct gap is taken within one spin.", "HSE06 can open a false gap in a magnetic chalcogenide, pnictide or intermetallic compound of V, Cr, Fe, Co or Ni that is really a metal, or make a real gap far too wide: in one of our tests three times the measured one.", "The remaining notes are on the crystal's structure and ground state.", "r²SCAN puts the magnetic metals Cr, Fe and Co too low in energy beside many of their compounds, so one that has been made can seem unstable, most of all where that element is among its competing phases.", "r²SCAN can choose the wrong magnetic order, or give one to a crystal that really has none."], "caution": "Some of these results are doubtful; see the notes after them.", "structure": {"cell": {"a": 6.008}, "sites": [["Ti", "4a", 0, 0, 0], ["V", "4c", 0.25, 0.25, 0.25], ["Co", "4d", 0.75, 0.75, 0.75], ["Al", "4b", 0.5, 0.5, 0.5]], "relaxed_in": "r²SCAN", "starting_structure": "a calculated one from the Open Quantum Materials Database"}, "values": {"band_gap_eV": 0.68, "gap_type": "indirect", "valence_top_at": "Γ", "conduction_bottom_at": "X", "least_direct_gap_eV": 1.05, "least_direct_gap_at": "Γ"}, "ground_state": {"method": "r²SCAN", "program": "dft", "energy_above_hull_meV_per_atom": 31, "band_gap_eV": 0.73, "magnetic_order": "ferromagnetic"}, "notes_on_the_results": {"notes": ["Both edges belong to the minority spin.", "The moments change markedly in HSE06: one on Co is 1.14 μB, against 0.06 μB in r²SCAN."]}, "run_times": {"this_property": ["HSE06 single point with band energies (4 atoms, 5×5×5 k-mesh, bands at 5 k-points, spin-polarised): 14 s on 16 vCPUs (AMD EPYC).", "HSE06 single point (4 atoms, 5×5×5 k-mesh, spin-polarised): 13 s on 16 vCPUs (AMD EPYC).", "Together these used 7.2 vCPU-minutes."]}}